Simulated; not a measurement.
{"formula": "GdV0.5Ti0.5O3", "space_group": "Pnma", "property": "random alloy", "of": {"alloy": "GdV1-xTixO3", "x": 0.5}, "method": {"name": "r²SCAN+U (U = 1.4 eV on Ti and 1 eV on V) on a special quasirandom cell of 80 atoms, at 0 K and without the entropy of mixing; the gap is HSE06's without spin–orbit coupling, from that cell's highest filled level to its lowest empty one", "program": "The DFT code, and icet 4.0 for the arrangement", "known_error": "In our tests on seven magnetic oxides of Ti or V, HSE06's gap was 0.9 to 2.2 eV wider than the measured one."}, "notes": ["The gap is that of one small arrangement, whose outermost levels may lie on a few atoms, so it can differ in a larger cell.", "HSE06 can hold up the moments of an open d shell, and open a false gap in a compound that is really a metal, or make a real gap far too wide.", "r²SCAN+U can choose the wrong magnetic order for an end member, or give one to a crystal that really has none.", "The distances are means over each shared site's 6 nearest atoms.", "The formation energy is relative to ferromagnetic hcp Gd, Ti's fitted energy, V's fitted energy and O₂'s fitted energy."], "caution": "Some of these results are doubtful; see the notes after them.", "structure": {"cell": {"a": 5.668, "b": 7.714, "c": 5.357}, "sites": [["Gd", "4c", 0.0666, 0.25, 0.4824], [{"V": 0.5, "Ti": 0.5}, "4a", 0, 0, 0], ["O", "4c", 0.4631, 0.25, 0.6072], ["O", "8d", 0.198, 0.5555, 0.6933]], "relaxed_in": "r²SCAN+U", "starting_structure": "one between the relaxed GdVO3 and GdTiO3, both begun in the structure of GdVO3, which is a calculated one from the Materials Project"}, "values": {"band_gap_eV": 1.09, "mixing_energy_meV_per_atom": -9.8, "interaction_parameter_eV_per_shared_site": -0.196, "formation_energy_eV_per_atom": -3.401, "net_spin_moment_μB_per_atom": 1.1, "mean_sizes_of_spin_moments_in_atomic_spheres_μB": {"Gd": 6.82, "Ti": 0.26, "V": 1.9}, "density_g_per_cm3": 7.22, "volume_Å3_per_atom": 11.71, "volume_above_vegards_law_percent": 0.1, "mean_nearest_neighbour_distances_Å": {"V–O": 2.07, "Ti–O": 2.0}}, "ground_state": {"method": "r²SCAN+U", "program": "dft", "energy_above_hull_meV_per_atom": 0}, "notes_on_the_results": {"notes": ["Those differ slightly, which adds to the error of any difference between the runs, and can by itself fail a check.", "Among measured and predicted phases the hull is of Gd2TiO5 (Pnma), GdVO3 (Pnma), TiVO3 (R-3) and V, and lies 4 meV per atom below the end members in this structure, from which the mixing energy is taken. The alloy lies below that hull.", "The cell's spins were started in the ferrimagnetic order that was found for GdVO3, but any on Ti as they lie in GdTiO3, with its ions' orbitals filled as in the end members. No other start was tried, so a lower state may exist, and a real alloy's spins may be disordered. The mixing energy is taken from each end member's own lowest state, which for GdTiO3 is ferrimagnetic.", "Of its spins, 8 of the 8 on V and 2 of the 2 on Ti ended against the net moment, and none had turned over.", "The structure is the supercell's average, in GdVO3's symmetry, and the atoms lie up to 0.11 Å from its sites. A learned potential took the relaxation's first steps, and DFT finished it.", "The lowest calculated mixture of competing phases rests on the fitted energy of V, with which that metal's compounds are usually off by 0.1 eV for each of its atoms, and seldom by over 0.3. Alloys and other metal-rich compounds of V are left out in r²SCAN+U, and one of them might lower the mixture."]}, "run_times": {"this_property": ["r²SCAN+U single point, 12 runs (20 atoms, spin-polarised): from 8 s (24 k-points, light settings) to 2.1 min (180 k-points) on 4 vCPUs, summing to 13 min.", "r²SCAN+U single point, 33 runs (spin-polarised, light settings): from 15 s to 1.8 min (both of those: 20 atoms, 90 k-points) on 16 vCPUs, summing to 22 min.", "r²SCAN+U search for the lowest filling of the orbitals, 4 runs (20 atoms, 18 k-points, spin-polarised, light settings): 24 s to 13 min each on 4 vCPUs, summing to 16 min.", "r²SCAN+U relaxation, 2 runs (20 atoms, spin-polarised): 80 s (36 k-points, 9 steps) and 5.1 min (180 k-points, 5 steps) on 4 vCPUs (Intel Xeon).", "r²SCAN+U relaxation (20 atoms, 90 k-points, spin-polarised, 4 steps): 23 s on 16 vCPUs (AMD EPYC).", "r²SCAN+U single point with band energies (20 atoms, 180 k-points, bands at 117 k-points, spin-polarised): 4 s on one H100 GPU.", "r²SCAN+U single point with band energies (20 atoms, 180 k-points, bands at 42 k-points, spin-polarised): 88 s on 4 vCPUs (Intel Xeon Platinum 8488C).", "The learned potential PET-OMat, first guess at the structure, which DFT may not use (20 atoms): 10 s on 4 vCPUs (AMD EPYC).", "r²SCAN+U single point, 26 runs (20 atoms, spin-polarised): from 12 s (24 k-points, light settings) to 37 s (36 k-points, light settings) on 4 vCPUs (AMD EPYC), summing to 11 min.", "r²SCAN+U single point, 20 runs (spin-polarised): from 6 s (20 atoms, 36 k-points, light settings) to 9.2 min (80 atoms, 48 k-points) on 16 vCPUs (AMD EPYC), summing to 14 min.", "r²SCAN+U relaxation, 2 runs (20 atoms, spin-polarised): 17 s (36 k-points, 5 steps) and 29 s (90 k-points, 7 steps) on 16 vCPUs (AMD EPYC).", "r²SCAN+U single point with band energies, 7 runs (spin-polarised): from 18 s (20 atoms, 180 k-points, bands at 14 k-points) to 15 min (80 atoms, 48 k-points, bands at 60 k-points) on 16 vCPUs (AMD EPYC), summing to 56 min.", "The learned potential PET-OMat, relaxations of the shaken end members, with the choice of their supercell (80 atoms): 36 s on 4 vCPUs (AMD EPYC).", "icet and the learned potential PET-OMat, search for a special quasirandom structure, and its relaxation to start DFT from (80 atoms): 55 s on 4 vCPUs (AMD EPYC).", "r²SCAN+U relaxation, unconverged (80 atoms, 3×3×3 k-mesh, spin-polarised, 6 steps): 96 min on 16 vCPUs (AMD EPYC).", "r²SCAN+U relaxation (80 atoms, 3×3×3 k-mesh, spin-polarised, 5 steps): 64 min on 16 vCPUs (AMD EPYC).", "HSE06 single point with band energies (80 atoms, 8 k-points, bands at 3 k-points, spin-polarised): 6.5 min on 32 vCPUs (AMD EPYC).", "Together these used 74 vCPU-hours and 4 s of an H100.", "Its runs, timed or not, include those on its pure end members."]}}